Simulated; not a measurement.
{"formula": "Co4NiRhIr2", "space_group": "P4/mmm", "property": "magnetocrystalline anisotropy and orbital moments", "method": {"name": "r²SCAN with spin–orbit coupling, in the projected form, by second variation, summed by tetrahedra, without the spins' canting", "program": "dft", "known_error": "On 20 ferromagnetic metals in our tests, given their measured structures and orders, it had the measured easy direction for 16 and the anisotropy constant within a factor of two for 10, but another order can reverse its sign. r²SCAN has no unique form for spins that can tilt. On 60 random magnets with small cells, in the DFT code but with smearing, older PAW data and coarser k-meshes, the spin–orbit part in its multicollinear form, which we trust less, differed from the projected form's by a median of 21%, and had the other sign for 6."}, "notes": ["The anisotropy field is 2K/M, the magnetic hardness is √(K/μ₀M²), and the bound on the energy product is for a coercivity as large as that field.", "With so heavy an element, second variation can be a third off a self-consistent result.", "The anisotropy is for 0 K, and includes the dipolar energy. We haven't tested the orbital moments against measurements.", "An element's sites are numbered as they come in the structure.", "The remaining notes are on the crystal's structure and ground state.", "r²SCAN puts the magnetic metals Cr, Fe and Co too low in energy beside many of their compounds, so one that has been made can seem unstable, most of all where that element is among its competing phases.", "The magnetic orders were compared without spin–orbit coupling, which is strong on Rh and Ir, and can change which is lowest.", "r²SCAN can give a metal moments that are too large, or that the real one lacks, and can choose the wrong order."], "structure": {"cell": {"a": 3.727, "c": 7.146}, "sites": [["Co", "4i", 0, 0.5, 0.2447], ["Ni", "1a", 0, 0, 0], ["Rh", "1d", 0.5, 0.5, 0.5], ["Ir", "1b", 0, 0, 0.5], ["Ir", "1c", 0.5, 0.5, 0]], "relaxed_in": "r²SCAN", "starting_structure": "a calculated one from the Alexandria database"}, "values": {"anisotropy_constant_MJ_per_m3": 21.5, "anisotropy_energy_meV_per_magnetic_atom": 2.7, "easy_axis": "c", "direction_is_clear_of_the_k_point_error": true, "anisotropy_field_T": 39, "magnetic_hardness_parameter": 3.76, "bound_on_the_energy_product_kJ_per_m3": 380, "spin_magnetisation_T": 1.38, "orbital_moments_μB": {"spins along c": {"Co": 0.093, "Ni": -0.004, "Rh": 0.086, "Ir1": 0.08, "Ir2": 0.16}, "spins along a": {"Co": 0.103, "Ni": 0.049, "Rh": 0.064, "Ir1": 0.125, "Ir2": 0.143}}}, "ground_state": {"method": "r²SCAN", "program": "dft", "energy_above_hull_meV_per_atom": 59, "magnetic_order": "ferromagnetic"}, "notes_on_the_results": {"notes": ["Spin–orbit coupling is added to the collinear state by second variation. In r²SCAN the spin moments within atomic spheres are Co 2.20, Ni 0.86, Rh 0.85, Ir1 0.85, Ir2 0.88 μB. The magnetic atoms are taken to be those of Co and Ni.", "The easy axis is c. Spins at right angles to it, along a, cost 2.66 meV per magnetic atom more, so K = 21.47 MJ/m³, to within about 0.26 from the k-points and how they are summed.", "In meV per magnetic atom, the energy along a less that along c is made of +2.60 from spin–orbit coupling in second variation with smearing, +0.07 from removing the smearing and −0.01 from the dipolar fields between the atoms (without a sample's shape). Half the change in each element's spin–orbit energy is Co −0.65, Ni −0.13, Rh −0.13, Ir +3.36. That splits what two elements cause together equally between them, and would add up to the first part if second order were exact.", "Orbital moments are means over a site's atoms, projected on orthogonalised (Löwdin) atomic orbitals, in second variation, and positive where parallel to the atom's spin.", "The dipolar part is summed over the spin density of the run without spin–orbit coupling. It leaves out each atom's field on itself, taking an atom to be all the points that lie nearest to it.", "In its projected form, r²SCAN sees the spin density only along the direction that is being tested, so a tilt of the spins away from that direction has no exchange field. Symmetry lets the spins cant when they lie along some of these directions. The projected form leaves out the energy of that canting, which can exceed the whole anisotropy, and reverse its sign.", "The finest k-mesh has 3,456 points. The directions' energies are summed on it by tetrahedra, which have no smearing but converge more slowly with the k-mesh. The density, the spin and orbital moments and the elements' shares have a Gaussian smearing of 0.1 eV. The PAW data and the cutoff, of 627 eV, are the defaults of the DFT code."]}, "run_times": {"this_property": ["r²SCAN single point (8 atoms, 432 k-points, spin-polarised): 24 s on 4 vCPUs (Intel Xeon).", "NumPy and SciPy, dipolar sum over the spin density: 3 s on 4 vCPUs (Intel Xeon).", "r²SCAN single point with force-theorem magnetic anisotropy, continued from the converged state (8 atoms, 432 k-points, 3,456-point k-mesh for the non-self-consistent bands, spin-polarised): 2.6 min on 4 vCPUs (Intel Xeon).", "Together these used 12 vCPU-minutes."]}}